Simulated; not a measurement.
{"what": "Modifying a surface, as before an etch: added O, on bare W(110)", "coverage": "9 O atoms in the cell, which is 10.6 per nm², or 3/4 for each (1×1) cell of the unreconstructed face", "series": "The coverage changes, through 1, 3, 4, 6, 9, 12, 18 and 24 in the cell.", "method": "Plane-wave PAW DFT in our DFT code, with a smooth cutoff centred on 570 eV, a shifted 4×4 mesh, a dipole correction, and Gaussian smearing of 0.2 eV, extrapolated to zero. Slabs and gases were relaxed in r²SCAN+rVV10. RPBE and rev-vdW-DF2 are single points on the r²SCAN+rVV10 structures and lattice, and of those only rev-vdW-DF2 has dispersion. The cell keeps the untreated lattice, so a modified layer can be strained. Energies have no zero-point, thermal or spin–orbit terms, and none is a barrier. Each slab's energy had a search for lower electronic states, spin-polarised ones included. Each gas is the lowest of a few shapes, in each functional's own lowest spin, which needn't be the measured ground state.", "starting_surface": "W₆₀, over 84.8 Å². The slab was cut from the bulk crystal, with 5 atomic layers. The lowest 2 are held at the bulk's places.", "search": "Basin hopping with short anneals, on the learned potentials PET-MAD-XS and PET-MAD-S (1.6), which have no spin, tried 11,849 structures, with the added atoms on the surface, in its bonds and beneath it. The lowest structures at a lower coverage (repeated at other sites) and with other added elements were also tried here, first on a learned potential. The surface's own atoms could move, but none was added or lost. A structure didn't count if a molecule had come off, if two like added atoms had bonded, if one lay among the held atoms, or if it stood over 6 Å above the starting top. DFT calculated 16 of them and relaxed 3, with PET-MAD-S choosing the optimiser's steps. DFT ranked them without spin, apart from the few that had a search for lower states. The lowest in this cell needn't be the real surface's form, nor one that it can reach.", "known_errors": "This kind's check against measurements passed for structures, and missed for energies and levels. In r²SCAN+rVV10, 25 bond lengths of adatoms on metals, Si and Ge were off by a mean 1.3% (0.03 Å), and the commonest site was right in all 30 layers, though for I on Ni(100) the lowest structure was a rebuilt one, and not the measured overlayer. It overbound H, O, Cl and I on metals by a mean 12% of the bond to the free atom (0.41 eV in 14 cases, against a mark of 8%), and by 28% in the four with a halogen. On those 14, rev-vdW-DF2 erred by 12% and RPBE by 5%. They take the lowest calculated coverage, which can be below the measured one. In r²SCAN+rVV10, eight changes of a work function, ionisation energy or electron affinity were off by a mean 38% (0.51 eV, against a mark of 25%), and 11 of 12 measured signs were right. The largest error was 87% (2.6 eV), for O on diamond, where the search found a rebuilt layer that the real surface needn't have. Against nine measured enthalpies of reactions among main-group gases, the bare electronic energies were off by a mean 2% (0.16 eV) in r²SCAN+rVV10, 8% in RPBE, 5% in rev-vdW-DF2 and 2% in HSE06. Against four of tungsten's fluorides, which also lack spin–orbit coupling, r²SCAN+rVV10 overbound by a mean 7% (0.9 eV). Removal energies haven't been checked against measurements, and aren't etch rates. They can jump by several eV between coverages, with how well the hole heals. Of about 1,600 whose remaining atoms another calculation also reached, a fifth were over 10% lower with the rest in its lowest known form. RPBE's removal energies can be far below the others'. In one test each on Si, TiN and HfO₂, relaxing the slabs in RPBE at its own volume raised them by 1, 5 and 19% (up to 0.65 eV), which closed under a fifth of that difference. A second search, twice as hard and from another seed, ended over 0.05 eV a cell above or below the first in 3 of 78 plain overlayers, and in 33 of 76 rebuilt layers. Those 33 differed by a median 3% of the mean reaction energy (0.04 eV), and four by over 10%. On the same structures and one k-point, VASP differed from our DFT code by a mean 0.7% in both 173 reaction energies (0.01 eV) and 100 removal energies (0.03 eV).", "lowest_structure_in_r²SCAN+rVV10": "The added atoms lie on the surface, and break none of its back bonds.", "reaction_energies_eV (negative is downhill)": [{"reaction": "1/2 O₂(g) → O(surface)", "mean_from_the_starting_surface": {"r²SCAN+rVV10": -4.39, "RPBE": -3.69, "rev-vdW-DF2": -4.21}, "methods_on_its_sign": "they agree", "mean_from_6_to_9_in_the_cell": {"r²SCAN+rVV10": -4.12, "RPBE": -3.42, "rev-vdW-DF2": -3.94}}, {"reaction": "O(g) → O(surface)", "mean_from_the_starting_surface": {"r²SCAN+rVV10": -7.23, "RPBE": -6.58, "rev-vdW-DF2": -7.29}, "methods_on_its_sign": "they agree"}, {"reaction": "H₂O(g) → O(surface) + H₂(g)", "mean_from_the_starting_surface": {"r²SCAN+rVV10": -1.91, "RPBE": -1.33, "rev-vdW-DF2": -1.79}, "methods_on_its_sign": "they agree"}], "taking_off_an_atom": {"about": "The energy to take one atom of the surface into the gas, alone or with ligands from within 5 Å. PET-MAD-S ranked up to 12 unlike atoms that have enough within that reach, mostly with only their own and the nearest others, and DFT relaxed what the easiest of those left behind. That had no further search, so each value is an upper bound on its reaction's energy in this cell. A lone atom was taken from a modified site. Bonds and moves are net changes, since a like atom can drop into the hole. Only these products were tried.", "from_this_surface": [{"leaves_as": "W(g)", "its_unpaired_electrons_in_r²SCAN+rVV10": 6, "energy_eV": {"r²SCAN+rVV10": 10.45, "RPBE": 9.19, "rev-vdW-DF2": 10.61}, "methods_on_the_sign": "they agree", "bonds_cut": {"W–W": 6, "W–O": 2}, "atoms_tried": 3, "largest_move_of_the_rest_Å": 0.32}, {"leaves_as": "WO₂(g)", "its_unpaired_electrons_in_r²SCAN+rVV10": 2, "energy_eV": {"r²SCAN+rVV10": 9.67, "RPBE": 7.11, "rev-vdW-DF2": 8.69}, "methods_on_the_sign": "they agree", "bonds_cut": {"W–W": 6, "W–O": 4}, "its_ligands": "It had 2 of its 2 ligands already.", "atoms_tried": 3, "largest_move_of_the_rest_Å": 0.31}, {"leaves_as": "WO₃(g)", "its_unpaired_electrons_in_r²SCAN+rVV10": 0, "energy_eV": {"r²SCAN+rVV10": 11.43, "RPBE": 8.36, "rev-vdW-DF2": 10.29}, "methods_on_the_sign": "they agree", "bonds_cut": {"W–W": 6, "W–O": 7}, "its_ligands": "It had 2 of its 3 ligands, and took 1 from other atoms.", "atoms_tried": 3, "largest_move_of_the_rest_Å": 0.13, "with_the_rest_in_its_lowest_known_form": {"about": "Another calculation reached a lower structure of the remaining atoms, by taking W off the surface with added O (6 in the cell). Getting there from this one may take several hops, which weren't calculated.", "energy_eV": {"r²SCAN+rVV10": 10.02, "RPBE": 6.89, "rev-vdW-DF2": 8.96}}}], "from_the_starting_surface": [{"leaves_as": "W(g)", "its_unpaired_electrons_in_r²SCAN+rVV10": 6, "energy_eV": {"r²SCAN+rVV10": 10.45, "RPBE": 9.5, "rev-vdW-DF2": 10.59}, "methods_on_the_sign": "they agree", "bonds_cut": {"W–W": 6}, "atoms_tried": 1, "largest_move_of_the_rest_Å": 0.06}]}, "the_modified_layer": {"about": "All in r²SCAN+rVV10, as means over each group. For the surface's own atoms, two numbers are the values before and after the modification. Bonds are judged by distance. A back bond joins two of the starting surface's atoms, other than H and terminal groups, and counts as broken once it's 25% longer or another atom has gone into it. ICOHP (more negative for a stronger covalent bond, and not a bond energy) and the bond order ICOBI come from our DFT code's own, still provisional projection, and compare only between bonds of the same elements. Bader's charges are left out where their basins are in doubt. Löwdin's depend on the projection, and show only trends.", "added_atoms": [{"atoms": "9 O, bonded to 3 W", "height_over_those_Å": 1.17, "Bader_charge_e": -1.11, "Löwdin_charge_e": -0.64, "O–W": {"length_Å": 2.05, "range_Å": [2.01, 2.09], "ICOHP_eV": -4.13, "ICOBI": 0.51}}], "lowest_and_highest_added_atom_over_the_starting_top_Å": [1.22, 1.26], "mean_distance_to_the_nearest_like_added_atom_Å": {"O": 2.7}, "the_surface's_atoms": [{"atoms": "9 W, bonded to 2 O of the added atoms", "rise_Å": 0.05, "Bader_charge_e": [-0.07, 0.71], "change_of_Löwdin_charge_e": 0.45, "back_bonds_an_atom": {"before": 6.0, "kept": 6.0}, "kept_back_bonds": {"to": "W", "length_Å": [2.717, 2.732], "ICOHP_eV": [-2.6, -2.25], "ICOBI": [0.621, 0.506]}}, {"atoms": "3 W, bonded to 3 O of the added atoms", "rise_Å": 0.11, "Bader_charge_e": [-0.07, 1.04], "change_of_Löwdin_charge_e": 0.67, "back_bonds_an_atom": {"before": 6.0, "kept": 6.0}, "kept_back_bonds": {"to": "W", "length_Å": [2.717, 2.749], "ICOHP_eV": [-2.6, -2.07], "ICOBI": [0.621, 0.456]}}], "broken_back_bonds_in_the_cell": 0}, "levels_eV": {"work_function_before_and_after": {"r²SCAN+rVV10": [4.93, 5.68], "RPBE": [4.64, 5.35], "rev-vdW-DF2": [5.0, 5.79]}, "its_change": {"r²SCAN+rVV10": 0.75, "RPBE": 0.71, "rev-vdW-DF2": 0.79}}, "other_structures": {"others_that_r²SCAN+rVV10_relaxed_to_within_0.01_to_0.2_eV_a_cell": 0, "some_with_other_sites_or_bonds (which needn't be the next lowest)": [{"r²SCAN+rVV10_energy_above_this_one_eV_a_cell": 3.21, "added_atoms": "6 O bonded to 3 W; 1 O bonded to 1 W; 1 O bonded to 3 W, with at least one of those over 0.6 Å above it; 1 O bonded to 4 W, with at least one of those over 0.6 Å above it. Broken bonds of the surface's own: 4."}]}, "structure": {"about": "Relaxed in r²SCAN+rVV10, in Cartesian Å, and without its 36 deepest atoms.", "cell": [[10.485, 0.0, 0.0], [-3.813, 8.088, 0.0], [0.0, 0.0, 28.0]], "added": ["O 8.37 0.86 12.13", "O 0.69 2.17 12.13", "O 6.40 4.87 12.13", "O 1.64 7.57 12.13", "O -1.16 6.25 12.13", "O 3.61 3.55 12.13", "O 6.90 7.60 12.10", "O 1.18 4.91 12.10", "O 5.95 2.21 12.10"], "others": ["W -2.86 6.07 10.99", "W 1.90 3.38 10.99", "W 6.67 0.68 10.99", "W 9.45 2.20 10.95", "W -0.08 7.59 10.95", "W 4.68 4.90 10.95", "W 5.22 7.49 10.92", "W 7.11 3.43 10.92", "W 1.39 0.74 10.92", "W -0.50 4.79 10.92", "W 4.27 2.09 10.92", "W 2.34 6.13 10.92", "W 5.71 2.72 8.75", "W 10.47 0.02 8.75", "W 0.94 5.41 8.75", "W 6.18 5.42 8.71", "W 0.46 2.72 8.71", "W 5.23 0.02 8.71", "W 8.09 1.37 8.71", "W -1.44 6.76 8.71", "W 3.32 4.07 8.71", "W 3.80 6.77 8.69", "W 8.57 4.07 8.69", "W 2.85 1.38 8.69"]}, "run_times": ["r²SCAN+rVV10 relaxation of the starting surface in our DFT code, with other functionals' single points (60 atoms): 1,754 s on 16 vCPUs (AMD EPYC).", "r²SCAN+rVV10 relaxations of a gas in our DFT code, with other functionals' single points, 7 runs (1 to 4 atoms): 29 to 800 s each on 8 vCPUs (AMD EPYC, Intel Xeon).", "relaxations with the treatment undone, on the learned potential PET-MAD-S (1.6): 39 s on 32 vCPUs (Intel Xeon).", "r²SCAN+rVV10 relaxations of the surfaces that products leave behind, in our DFT code, with other functionals' single points, 2 runs (59 to 68 atoms): 633 to 4,466 s each on 32 vCPUs (AMD EPYC, Intel Xeon).", "basin hopping on the learned potentials PET-MAD-XS and PET-MAD-S (1.6), 2 runs (69 atoms): 863 to 1,708 s each on 16 vCPUs (AMD EPYC, Intel Xeon).", "r²SCAN+rVV10 relaxations of a coverage's candidates in our DFT code, with other functionals' single points (69 atoms): 4,560 s on 32 vCPUs (Intel Xeon).", "relaxations with a learned potential, and not DFT, 3 runs (69 atoms): 1 s each on one shared H100."]}